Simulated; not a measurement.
{"formula": "GaSb", "space_group": "P6_3mc", "property": "point defect", "of": {"defect": "Mg on Ga's site"}, "method": {"name": "r²SCAN+rVV10 supercell at one k-point, searched from several starting structures in PBEsol, corrected for its size, and set against HSE06's band edges", "program": "VASP 6.6.1, with our DFT code for the band edges and the permittivity, and pydefect 0.10.1 for the correction", "known_error": "Twenty-four acceptors' levels were 0.26 eV from measured ones on average, and mostly too deep; formation energies were 0.5 eV off for Schottky and Frenkel pairs, nearly all in halides, and a like calculation of neutral oxygen vacancies was 0.8 eV off."}, "notes": ["Only the nearest neighbours are listed, so longer bonds may be left out.", "The remaining notes are on the crystal's structure and ground state.", "The ground state's two gaps alone don't show whether spin–orbit coupling has inverted the bands.", "With spin–orbit coupling a gap in r²SCAN+rVV10 is usually too narrow, unless the bands are inverted, so it needn't be nearer the real one than the gap without."], "caution": "Some of these results are doubtful; see the notes after them.", "structure": {"cell": {"a": 4.301, "c": 7.094}, "sites": [["Ga", "2b", "1/3", "2/3", 0], ["Sb", "2b", "1/3", "2/3", 0.3737]], "relaxed_in": "r²SCAN+rVV10", "starting_structure": "a calculated one from the Materials Project"}, "values": {"host_band_gap_eV": 0.74, "stable_charges": [0, -1], "transition_levels": [{"charges": "0/-1", "above_valence_band_eV": 0.02, "below_conduction_band_eV": 0.72, "kind": "shallow acceptor"}], "formation_energy_with_fermi_level_at_valence_band_top_eV": {"0": 0.6, "-1": 0.63}, "formation_energy_with_fermi_level_in_mid_gap_eV": 0.26, "growth_for_these_energies": {"favours_the_defect": "most", "chemical_potentials_from_elements_at_0_K_eV": {"Mg": -0.82, "Ga": -0.39}, "in_equilibrium_with": ["elemental Sb", "solid Mg₃Sb₂ from the Materials Project"]}}, "ground_state": {"method": "r²SCAN+rVV10", "program": "our DFT code", "energy_above_hull_meV_per_atom": 12, "magnetic_order": "none"}, "notes_on_the_results": {"notes": ["Charges from +1 to −1 were calculated, in a supercell of 48 atoms whose images lie 11.2 Å apart. There, at one mean-value k-point, away from Γ, VASP relaxed eight defect structures with PBEsol, and then, with r²SCAN+rVV10, the best at each charge that the defect held. A relaxation stops, often at its first step in the second functional, once it is predicted to gain under 4 meV more in the first or 8 meV in the second, and that gain is counted. One that runs out of steps may have up to 50 meV left. The size correction (after Kumagai and Oba) uses a static permittivity of 14.8 to 15.3 by axis. Across a direct gap of only 0.45 eV that permittivity may be too large, and so the correction too small.", "Aligned by the mean electrostatic potential, HSE06's valence-band top lies 0.13 eV below r²SCAN+rVV10's, and its conduction-band bottom 0.20 eV above r²SCAN+rVV10's, whose gap is 0.41 eV with the supercell's settings. These values leave out spin–orbit coupling, which narrows the ground state's gap by 0.23 eV. Unless it is said below, a deep level stays put while those edges move, so its depth changes by that edge's shift.", "The level (0/−1) is shallow: no deeper state of its hole was found by a search that began in PBEsol, and a hydrogen-like model with a calculated band mass of 0.36 free-electron masses binds it by roughly 0.022 eV.", "At a charge of −1, it has 4 Sb at 2.73 Å, where Ga had 4 Sb at 2.64 Å.", "With the Fermi level less than 0.11 eV below the conduction-band bottom its energy is below zero, so it would form until it had pushed the Fermi level back.", "The remaining notes are on the crystal's structure and ground state.", "The crystal lies 12 meV per atom above another structure of this formula, one from the Materials Project in space group F-43m.", "In r²SCAN+rVV10, a gap as narrow as this crystal's is often half the real one, or less."]}, "run_times": {"this_property": ["Our DFT code, r²SCAN single point, 2 runs (4 atoms): 6 s (108 k-points) and 9 s (486 k-points) on 4 vCPUs.", "Our DFT code, r²SCAN single point with band energies, 2 runs (4 atoms, 245 k-points): 7 s (bands at 15 k-points) and 12 s (bands at 112 k-points) on 4 vCPUs (Intel Xeon).", "Our DFT code, HSE06 single point with band energies (4 atoms, 196 k-points, bands at 2 k-points): 27 s on 16 vCPUs (AMD EPYC).", "Our DFT code, r²SCAN single point with band energies (4 atoms, 196 k-points, bands at 4 k-points): 6 s on 4 vCPUs (AMD EPYC).", "Our DFT code, r²SCAN DFPT Γ-point phonons, permittivity and Born charges with their ground state (4 atoms, 486 k-points, 1,568-point k-mesh for the density and further k-points of its own for the field's response): 68 s on 16 vCPUs (AMD EPYC).", "pydefect, finite-size charge corrections, 7 runs: 2 s each on 4 vCPUs, summing to 14 s.", "Its runs, timed or not, include those on the perfect crystal, and any on an element, but not those behind its hull of competing phases."]}}